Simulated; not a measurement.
{"series": "On amorphous Al₂O₃ with 7.2 F per nm², a reagent hands one Br to one Al atom, and leaves with one of the surface's halogen atoms", "what_changes": "the reagent", "about": "These values are gathered from the members' own records, and the series may have further members that aren't given here. A pair of members is compared in the methods that have both. The methods disagree on it if two put it in opposite orders, each by more than any stated margin, and it's otherwise too close to tell if one is within that margin. Signs are counted likewise. A percentage is null where the mean size is within the margin. Agreement between methods doesn't show that they're right.", "quantities": [{"quantity": "the barrier from the lowest earlier minimum on the surface to the saddle, in eV", "methods_and_checks": ["A model of a step in thermal atomic layer etching. Materials and reagents are varied systematically, so this pair needn't be a known or workable etch. A star marks what is bound to the surface. Each gas is the one written molecule, though some would condense or form dimers, as those of Al and Ga do strongly. Plane-wave PAW DFT on slabs in the DFT code, with no zero-point terms. A learned potential proposed the structures, r²SCAN+rVV10 converged them, and any other method is a single point on those. This sort missed our check against the temperatures at which chlorosilanes begin to exchange Cl for F on fluoride powders, which tests only an order. Over 14 cases, the path's highest point over the free reagent in r²SCAN+rVV10 put 16 of 22 like pairs (73%) in the measured order, where the mark was 75% and chance gives 50%. No other reagent or sort of surface was tested. Si(CH₃)₄, which doesn't react, lay above SiCl₄ on 5 of the 5 fluorides that have both values, where the mark was 5 of 6. No single step's measured barrier was found. RPBE has no dispersion term, so can put a state that dispersion binds, as it does a large adsorbed molecule, far too high. The methods' agreement is therefore also counted without it. A search with twice the effort and another seed led DFT to a highest saddle or a product over 0.1 eV lower in 8 of 28 repeated cases (by up to 1.19 eV), and to another sort of outcome in 3. On bare oxides alone, it found a lower one in 4 of 7. "], "members": [{"member": "BBr₃", "note": "No reliable value was found."}, {"member": "HBr", "note": "F* + HBr → Br* + HF. H goes to a terminal F of the same Al atom. It's on the prepared surface, which can rebuild to a lower form. Its own record lists a doubt. It counts from the gas bound at another site.", "r²SCAN+rVV10": 0.76, "HSE06-D3(BJ)": 0.76, "rev-vdW-DF2": 0.75, "RPBE": 0.67, "ωB97M-V": 0.9}, {"member": "SiBr₄", "note": "F* + SiBr₄ → Br* + SiFBr₃. Si goes to a terminal F of the same Al atom. It's on the prepared surface, which can rebuild to a lower form. Its own record lists a doubt.", "r²SCAN+rVV10": 0.73, "HSE06-D3(BJ)": 0.8, "rev-vdW-DF2": 0.71, "RPBE": 0.71, "ωB97M-V": 0.76}], "agreement": {"margin": 0.03, "all methods but RPBE": {"on_each_member's_sign": {"agree": 2, "disagree": 0}, "on_each_pair's_order": {"agree": 0, "disagree": 1}}, "all methods": {"on_each_member's_sign": {"agree": 2, "disagree": 0}, "on_each_pair's_order": {"agree": 0, "disagree": 1}}, "HSE06-D3(BJ) against r²SCAN+rVV10": {"on_each_member's_sign": {"agree": 2, "disagree": 0}, "on_each_pair's_order": {"agree": 0, "disagree": 0, "too_close_to_tell": 1}, "mean_difference": 0.035, "mean_absolute_difference_as_percent_of_the_mean_size": 4.7, "mean_absolute_difference_in_changes_between_members_as_percent_of_their_mean_size": 233.3}, "rev-vdW-DF2 against r²SCAN+rVV10": {"on_each_member's_sign": {"agree": 2, "disagree": 0}, "on_each_pair's_order": {"agree": 0, "disagree": 0, "too_close_to_tell": 1}, "mean_difference": -0.015, "mean_absolute_difference_as_percent_of_the_mean_size": 2.0, "mean_absolute_difference_in_changes_between_members_as_percent_of_their_mean_size": 33.3}, "ωB97M-V against r²SCAN+rVV10": {"on_each_member's_sign": {"agree": 2, "disagree": 0}, "on_each_pair's_order": {"agree": 0, "disagree": 0, "too_close_to_tell": 1}, "mean_difference": 0.085, "mean_absolute_difference_as_percent_of_the_mean_size": 11.4, "mean_absolute_difference_in_changes_between_members_as_percent_of_their_mean_size": 366.7}, "RPBE against r²SCAN+rVV10": {"on_each_member's_sign": {"agree": 2, "disagree": 0}, "on_each_pair's_order": {"agree": 0, "disagree": 0, "too_close_to_tell": 1}, "mean_difference": -0.055, "mean_absolute_difference_as_percent_of_the_mean_size": 7.4, "mean_absolute_difference_in_changes_between_members_as_percent_of_their_mean_size": 233.3}}}, {"quantity": "the largest rise on the whole way from the reactants to the products, any desorption included, in eV", "methods_and_checks": ["A model of a step in thermal atomic layer etching. Materials and reagents are varied systematically, so this pair needn't be a known or workable etch. A star marks what is bound to the surface. Each gas is the one written molecule, though some would condense or form dimers, as those of Al and Ga do strongly. Plane-wave PAW DFT on slabs in the DFT code, with no zero-point terms. A learned potential proposed the structures, r²SCAN+rVV10 converged them, and any other method is a single point on those. This sort missed our check against the temperatures at which chlorosilanes begin to exchange Cl for F on fluoride powders, which tests only an order. Over 14 cases, the path's highest point over the free reagent in r²SCAN+rVV10 put 16 of 22 like pairs (73%) in the measured order, where the mark was 75% and chance gives 50%. No other reagent or sort of surface was tested. Si(CH₃)₄, which doesn't react, lay above SiCl₄ on 5 of the 5 fluorides that have both values, where the mark was 5 of 6. No single step's measured barrier was found. RPBE has no dispersion term, so can put a state that dispersion binds, as it does a large adsorbed molecule, far too high. The methods' agreement is therefore also counted without it. A search with twice the effort and another seed led DFT to a highest saddle or a product over 0.1 eV lower in 8 of 28 repeated cases (by up to 1.19 eV), and to another sort of outcome in 3. On bare oxides alone, it found a lower one in 4 of 7. "]}, {"quantity": "the saddle's energy from the gas, in eV", "methods_and_checks": ["A model of a step in thermal atomic layer etching. Materials and reagents are varied systematically, so this pair needn't be a known or workable etch. A star marks what is bound to the surface. Each gas is the one written molecule, though some would condense or form dimers, as those of Al and Ga do strongly. Plane-wave PAW DFT on slabs in the DFT code, with no zero-point terms. A learned potential proposed the structures, r²SCAN+rVV10 converged them, and any other method is a single point on those. This sort missed our check against the temperatures at which chlorosilanes begin to exchange Cl for F on fluoride powders, which tests only an order. Over 14 cases, the path's highest point over the free reagent in r²SCAN+rVV10 put 16 of 22 like pairs (73%) in the measured order, where the mark was 75% and chance gives 50%. No other reagent or sort of surface was tested. Si(CH₃)₄, which doesn't react, lay above SiCl₄ on 5 of the 5 fluorides that have both values, where the mark was 5 of 6. No single step's measured barrier was found. RPBE has no dispersion term, so can put a state that dispersion binds, as it does a large adsorbed molecule, far too high. The methods' agreement is therefore also counted without it. A search with twice the effort and another seed led DFT to a highest saddle or a product over 0.1 eV lower in 8 of 28 repeated cases (by up to 1.19 eV), and to another sort of outcome in 3. On bare oxides alone, it found a lower one in 4 of 7. "]}, {"quantity": "the adsorption energy, in eV", "methods_and_checks": ["A model of a step in thermal atomic layer etching. Materials and reagents are varied systematically, so this pair needn't be a known or workable etch. A star marks what is bound to the surface. Each gas is the one written molecule, though some would condense or form dimers, as those of Al and Ga do strongly. Plane-wave PAW DFT on slabs in the DFT code, with no zero-point terms. A learned potential proposed the structures, r²SCAN+rVV10 converged them, and any other method is a single point on those. This sort missed our check against the temperatures at which chlorosilanes begin to exchange Cl for F on fluoride powders, which tests only an order. Over 14 cases, the path's highest point over the free reagent in r²SCAN+rVV10 put 16 of 22 like pairs (73%) in the measured order, where the mark was 75% and chance gives 50%. No other reagent or sort of surface was tested. Si(CH₃)₄, which doesn't react, lay above SiCl₄ on 5 of the 5 fluorides that have both values, where the mark was 5 of 6. No single step's measured barrier was found. RPBE has no dispersion term, so can put a state that dispersion binds, as it does a large adsorbed molecule, far too high. The methods' agreement is therefore also counted without it. A search with twice the effort and another seed led DFT to a highest saddle or a product over 0.1 eV lower in 8 of 28 repeated cases (by up to 1.19 eV), and to another sort of outcome in 3. On bare oxides alone, it found a lower one in 4 of 7. "], "members": [{"member": "BBr₃", "note": "F* + BBr₃ → Br* + BFBr₂. The gas is bound as an adduct, by its B to the surface's F. A ligand has all but passed to the surface. It's on the prepared surface, which can rebuild to a lower form. Its own record lists a doubt.", "r²SCAN+rVV10": -0.7, "HSE06-D3(BJ)": -0.84, "rev-vdW-DF2": -0.59, "RPBE": 0.12, "ωB97M-V": -0.72}, {"member": "HBr", "note": "F* + HBr → Br* + HF. It's on the prepared surface, which can rebuild to a lower form. Its own record lists a doubt.", "r²SCAN+rVV10": -0.6, "HSE06-D3(BJ)": -0.62, "rev-vdW-DF2": -0.53, "RPBE": -0.19, "ωB97M-V": -0.58}, {"member": "SiBr₄", "note": "F* + SiBr₄ → Br* + SiFBr₃. It's on the prepared surface, which can rebuild to a lower form. Its own record lists a doubt.", "r²SCAN+rVV10": -0.66, "HSE06-D3(BJ)": -0.85, "rev-vdW-DF2": -0.56, "RPBE": 0.19, "ωB97M-V": -0.71}], "agreement": {"margin": 0.03, "all methods but RPBE": {"on_each_member's_sign": {"agree": 3, "disagree": 0}, "on_each_pair's_order": {"agree": 1, "disagree": 0, "too_close_to_tell": 2}}, "all methods": {"on_each_member's_sign": {"agree": 1, "disagree": 2}, "on_each_pair's_order": {"agree": 0, "disagree": 2, "too_close_to_tell": 1}}, "HSE06-D3(BJ) against r²SCAN+rVV10": {"on_each_member's_sign": {"agree": 3, "disagree": 0}, "on_each_pair's_order": {"agree": 2, "disagree": 0, "too_close_to_tell": 1}, "mean_difference": -0.117, "mean_absolute_difference_as_percent_of_the_mean_size": 17.9, "mean_absolute_difference_in_changes_between_members_as_percent_of_their_mean_size": 170.0}, "rev-vdW-DF2 against r²SCAN+rVV10": {"on_each_member's_sign": {"agree": 3, "disagree": 0}, "on_each_pair's_order": {"agree": 1, "disagree": 0, "too_close_to_tell": 2}, "mean_difference": 0.0933, "mean_absolute_difference_as_percent_of_the_mean_size": 14.3, "mean_absolute_difference_in_changes_between_members_as_percent_of_their_mean_size": 40.0}, "ωB97M-V against r²SCAN+rVV10": {"on_each_member's_sign": {"agree": 3, "disagree": 0}, "on_each_pair's_order": {"agree": 2, "disagree": 0, "too_close_to_tell": 1}, "mean_difference": -0.0167, "mean_absolute_difference_as_percent_of_the_mean_size": 4.6, "mean_absolute_difference_in_changes_between_members_as_percent_of_their_mean_size": 70.0}, "RPBE against r²SCAN+rVV10": {"on_each_member's_sign": {"agree": 1, "disagree": 2}, "on_each_pair's_order": {"agree": 1, "disagree": 2}, "mean_difference": 0.693, "mean_absolute_difference_as_percent_of_the_mean_size": 106.1, "mean_absolute_difference_in_changes_between_members_as_percent_of_their_mean_size": 440.0}}}, {"quantity": "the reaction energy, in eV", "methods_and_checks": ["A model of a step in thermal atomic layer etching. Materials and reagents are varied systematically, so this pair needn't be a known or workable etch. A star marks what is bound to the surface. Each gas is the one written molecule, though some would condense or form dimers, as those of Al and Ga do strongly. Plane-wave PAW DFT on slabs in the DFT code, with no zero-point terms. A learned potential proposed the structures, r²SCAN+rVV10 converged them, and any other method is a single point on those. This sort missed our check against the temperatures at which chlorosilanes begin to exchange Cl for F on fluoride powders, which tests only an order. Over 14 cases, the path's highest point over the free reagent in r²SCAN+rVV10 put 16 of 22 like pairs (73%) in the measured order, where the mark was 75% and chance gives 50%. No other reagent or sort of surface was tested. Si(CH₃)₄, which doesn't react, lay above SiCl₄ on 5 of the 5 fluorides that have both values, where the mark was 5 of 6. No single step's measured barrier was found. RPBE has no dispersion term, so can put a state that dispersion binds, as it does a large adsorbed molecule, far too high. The methods' agreement is therefore also counted without it. A search with twice the effort and another seed led DFT to a highest saddle or a product over 0.1 eV lower in 8 of 28 repeated cases (by up to 1.19 eV), and to another sort of outcome in 3. On bare oxides alone, it found a lower one in 4 of 7. "], "members": [{"member": "BBr₃", "note": "F* + BBr₃ → Br* + BFBr₂. It's on the prepared surface, which can rebuild to a lower form. Its own record lists a doubt.", "r²SCAN+rVV10": -0.44, "HSE06-D3(BJ)": -0.51, "rev-vdW-DF2": -0.38, "RPBE": -0.3, "ωB97M-V": -0.5}, {"member": "HBr", "note": "F* + HBr → Br* + HF. It's on the prepared surface, which can rebuild to a lower form. Its own record lists a doubt.", "r²SCAN+rVV10": 0.25, "HSE06-D3(BJ)": 0.09, "rev-vdW-DF2": 0.26, "RPBE": 0.32, "ωB97M-V": 0.21}, {"member": "SiBr₄", "note": "F* + SiBr₄ → Br* + SiFBr₃. It's on the prepared surface, which can rebuild to a lower form. Its own record lists a doubt.", "r²SCAN+rVV10": -0.3, "HSE06-D3(BJ)": -0.31, "rev-vdW-DF2": -0.22, "RPBE": -0.14, "ωB97M-V": -0.32}], "agreement": {"margin": 0.03, "all methods but RPBE": {"on_each_member's_sign": {"agree": 3, "disagree": 0}, "on_each_pair's_order": {"agree": 3, "disagree": 0}}, "all methods": {"on_each_member's_sign": {"agree": 3, "disagree": 0}, "on_each_pair's_order": {"agree": 3, "disagree": 0}}, "HSE06-D3(BJ) against r²SCAN+rVV10": {"on_each_member's_sign": {"agree": 3, "disagree": 0}, "on_each_pair's_order": {"agree": 3, "disagree": 0}, "mean_difference": -0.08, "mean_absolute_difference_as_percent_of_the_mean_size": 24.2, "mean_absolute_difference_in_changes_between_members_as_percent_of_their_mean_size": 21.7}, "rev-vdW-DF2 against r²SCAN+rVV10": {"on_each_member's_sign": {"agree": 3, "disagree": 0}, "on_each_pair's_order": {"agree": 3, "disagree": 0}, "mean_difference": 0.05, "mean_absolute_difference_as_percent_of_the_mean_size": 15.2, "mean_absolute_difference_in_changes_between_members_as_percent_of_their_mean_size": 10.1}, "ωB97M-V against r²SCAN+rVV10": {"on_each_member's_sign": {"agree": 3, "disagree": 0}, "on_each_pair's_order": {"agree": 3, "disagree": 0}, "mean_difference": -0.04, "mean_absolute_difference_as_percent_of_the_mean_size": 12.1, "mean_absolute_difference_in_changes_between_members_as_percent_of_their_mean_size": 5.8}, "RPBE against r²SCAN+rVV10": {"on_each_member's_sign": {"agree": 3, "disagree": 0}, "on_each_pair's_order": {"agree": 3, "disagree": 0}, "mean_difference": 0.123, "mean_absolute_difference_as_percent_of_the_mean_size": 37.4, "mean_absolute_difference_in_changes_between_members_as_percent_of_their_mean_size": 13.0}}}]}